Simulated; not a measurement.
{"formula": "C12H16AgBF4N4O2", "space_group": "P-4", "property": "surface energy and band edges", "of": {"face": "(1 1 0)", "terminations": ["F, with HF at 0.94 Å, AgB at 1.13 Å, F (out of HF) at 1.29 Å and N at 1.55 Å beneath it as cut", "H (out of HF), with N at 0.65 Å, C at 0.75 Å, CH at 0.93 Å and H2N at 1.95 Å beneath it as cut"]}, "method": {"name": "r²SCAN+rVV10 on a slab, with HSE06 for the band edges that are marked so", "program": "dft", "known_error": "In our tests on ten faces, ionisation energies were on average 0.4 eV off in HSE06 and 0.8 in r²SCAN, and up to 1.1 and 1.7 too low (MgO), and seven faces' affinities 0.3 and 0.4 eV off on average, and up to 0.9 and 1.2; the surface energy is untested."}, "notes": ["The band edges are the crystal's own, and leave out the face's states in the gap, which either side may hold.", "Layers, chains or molecules can stay where the learned potential left them, with forces under the limit, so the outer atoms' moves are unsure.", "The cut isn't flat, but goes round some atoms.", "The cut breaks 3.0 Ag–N (2.24 Å) bonds per nm², for the two new faces together.", "The slab's two sides differ, so its energy and stress are their means, and any pair of numbers is in the order of the terminations.", "The slab is bare and stoichiometric. A learned potential (PET-OMat) chose its cut and starting positions, from which r²SCAN+rVV10 relaxed it, with its middle held. A reconstruction may have been missed.", "The remaining notes are on the crystal's structure and ground state.", "r²SCAN+rVV10 puts Cu's and Ag's filled d levels too high, so such a compound's gap is typically 0.6 to 1.1 eV too narrow, and can close."], "structure": {"cell": {"a": 8.59, "c": 5.483}, "sites": [["Ag", "1a", 0, 0, 0], ["B", "1c", 0.5, 0.5, 0], ["C", "4h", 0.0979, 0.4077, 0.2218], ["C", "4h", 0.156, 0.2407, 0.5767], ["C", "4h", 0.2219, 0.3311, 0.3795], ["O", "2g", 0, 0.5, 0.3713], ["N", "4h", 0.1022, 0.1702, 0.7341], ["H", "4h", 0.0283, 0.3199, 0.1266], ["H", "4h", 0.1576, 0.4794, 0.0858], ["H", "4h", 0.2985, 0.4187, 0.4598], ["H", "4h", 0.2938, 0.2546, 0.2664], ["F", "4h", 0.3936, 0.4198, 0.8524]], "relaxed_in": "r²SCAN+rVV10", "starting_structure": "a measured one from the Crystallography Open Database", "slab": {"atoms": 120, "thickness_A": 18.2, "surface_cell": {"a": 5.48, "b": 12.15, "gamma": 90.0}}}, "values": {"mean_surface_energy_J_per_m2": 0.31, "ionisation_energy_eV": [7.76, 6.72], "electron_affinity_eV": [2.52, 1.48], "ionisation_energy_hse06_eV": [8.63, 7.58], "electron_affinity_hse06_eV": [2.03, 0.99], "empty_surface_states_below_conduction_bottom_eV": 1.03, "mean_tensile_surface_stress_averaged_over_directions_N_per_m": -0.1, "outer_atoms_move_out_from_slab_middle_A": [{"F": -0.12}, {"H": -0.04}]}, "ground_state": {"method": "r²SCAN+rVV10", "program": "dft", "energy_above_hull_meV_per_atom": 293, "magnetic_order": "none"}, "notes_on_the_results": {"notes": ["The remaining notes are on the crystal's structure and ground state.", "Its volume ends 12% smaller than in the measured structure from which it began. The calculation leaves out thermal and zero-point expansion."]}, "run_times": {"this_property": ["The learned potential PET-OMat, first guess at the structure, which DFT may not use (40 atoms): 15 s on 4 vCPUs (AMD EPYC).", "The learned potential PET-OMat, screening and relaxations of candidate slabs, 6 runs: from 2.7 min (at most 128 atoms, 1 face) to 12 min (at most 128 atoms, 7 faces) on 16 vCPUs, summing to 40 min.", "r²SCAN+rVV10 relaxation in a fixed cell, 6 runs (cell with vacuum): from 32 s (80 atoms, 4 k-points, 10 steps) to 91 s (80 atoms, 6 k-points, 19 steps) on 16 vCPUs (AMD EPYC), summing to 6.6 min.", "r²SCAN+rVV10 single point, 23 runs: from 6 s (40 atoms, 36 k-points) to 7.0 min (200 atoms, 42 k-points, cell with vacuum) on 16 vCPUs (AMD EPYC), summing to 28 min.", "r²SCAN+rVV10 single point, 2 runs (40 atoms): 32 s (32 k-points) and 41 s (24 k-points) on 4 vCPUs (Intel Xeon).", "r²SCAN+rVV10 single point with band energies, 3 runs (cell with vacuum): from 36 s (120 atoms, 9 k-points, bands at 11 k-points) to 1.7 min (200 atoms, 4 k-points, bands at 14 k-points) on 16 vCPUs (AMD EPYC), summing to 3.4 min.", "r²SCAN+rVV10 single point with band energies (40 atoms, 16 k-points, bands at 1 k-point): 22 s on 4 vCPUs (Intel Xeon).", "HSE06 single point with band energies (40 atoms, 16 k-points, bands at 1 k-point): 32 s on 16 vCPUs (AMD EPYC).", "HSE06 single point, 3 runs (cell with vacuum): from 34 s (80 atoms, 3 k-points) to 2.4 min (120 atoms, 4 k-points) on 16 vCPUs (AMD EPYC), summing to 3.6 min.", "Together these used 22 vCPU-hours.", "These runs were for 6 cuts of its faces together."]}}